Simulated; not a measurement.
{"material": "amorphous As₁₉Ge₁₀Se₅₀Te₂₁", "family": "selector and phase-change alloys", "design": {"base": "Se", "second": "As", "second_percent": 19, "third": "Ge", "third_percent": 10, "fourth": "Te", "fourth_percent": 21}, "nominal_atomic_percent": {"As": 19.0, "Ge": 10.0, "Se": 50.0, "Te": 21.0}, "method": "One cell of this glass, which learned potentials quenched from the melt and DFT then relaxed. One cell's values scatter about the glass's. The melts were cooled under a load, which was chosen to bring six trial glasses near their measured densities. So fast a quench leaves more disorder than a real glass has, and the composition may really crystallise or unmix. VASP then calculated the cells in r²SCAN+rVV10 at one k-point, without spin. A cell counts as relaxed if no force is over 0.15 eV/Å. A learned potential proposes how the ions follow a strain or a field, and directions in which it slides are pinned. That can leave one cell's modulus a fifth too high. The moduli are Voigt's averages, an upper bound. Neighbours are counted within 0.4 Å of the sum of their covalent radii but not across four-membered rings, and their means are over the atoms. The mean bond length averages each kind of bond's median. The formation energy is from the elements' crystals and molecules, whose runs had their own cutoff and k-meshes, with no correction. The electrons' responses are plain r²SCAN's. The spectrum is of independent electrons on a finer mesh, with the empty bands raised by HSE06's shift. Tauc's line is fitted where α is 100,000 to 400,000 per cm. The index is at 1550 nm, from that spectrum alone. The index leaves out the defects' absorption, below the Tauc gap or under 0.25 eV in r²SCAN. A nearly gapless cell's index can be a fifth from the others'.", "check_against_measurements": {"summary": "Against measurements on chalcogenide films and glasses, this method's mean error, and its root-mean-square error in a change, were: density 3% low and 4% (32 cases, and 1 with no value); Young's modulus 14% low and 20% (32 cases); index 7% high and 11% (18 cases); dielectric constant κ 4% high and 24% (8 cases, and 2 with no value); Tauc gap 22% low and 29% (27 cases). Over amorphous materials of all sorts, they were 1% high and 2% for 50 bond lengths, and 1% high and 13% for 53 coordination numbers. Between like materials the Tauc gap did no better than predicting no change. There were too few cases to judge dielectric constant κ. No formation energy or thermal conductivity was compared.", "properties": {"density": {"bar": "met", "least_change_taken_as_resolved": "10%"}, "Young's modulus": {"bar": "missed, with an error in a change of 20%, against a bar of 13% and 44% for predicting no change", "least_change_taken_as_resolved": "22%"}, "refractive index": {"bar": "missed, with an error in a change of 11%, against a bar of 3.5% and 22% for predicting no change", "least_change_taken_as_resolved": "13%"}, "mean bond length": {"bar": "missed, with an error in a change of 2.7% among films, against a bar of 2% and 22% for predicting no change", "least_change_taken_as_resolved": "4%"}, "mean coordination number": {"bar": "missed, with an error in a change of 13% (15% among films), against a bar of 10% and 69% for predicting no change", "least_change_taken_as_resolved": "17%"}}, "failed": {"Tauc gap, between like materials": "an error in a change of 29%, against a bar of 9% and 24% for predicting no change"}}, "atoms_in_the_cell": {"As": 18, "Ge": 10, "Se": 49, "Te": 21}, "density_g_per_cm3": 4.651, "youngs_modulus_gpa": 15.598, "mean_coordination": 2.429, "mean_bond_length_angstrom": 2.484, "formation_energy_ev_per_atom": -0.04, "static_dielectric_constant": 13.673, "refractive_index": 3.055, "tauc_gap_ev": 1.206, "bulk_modulus_gpa": 13.989, "shear_modulus_gpa": 5.934, "electronic_dielectric_constant": 8.679, "hse06_gap_between_levels_at_gamma_ev": 0.952, "failures": [], "structure_from_the_learned_potential": {"cubic_cell_side_angstrom": 14.522, "positions_angstrom": {"As": [[10.007, 2.563, 10.922], [5.442, 2.739, 2.318], [8.24, 11.578, 0.853], [11.095, 12.556, 6.916], [10.111, 11.867, 12.632], [3.85, 4.38, 13.377], [0.32, 7.436, 12.86], [12.275, 0.925, 7.897], [1.842, 2.02, 2.069], [12.342, 9.709, 14.255], [7.825, 9.436, 12.702], [4.757, 1.319, 5.837], [0.519, 2.854, 7.181], [11.898, 7.28, 9.184], [12.895, 12.611, 10.768], [1.481, 14.18, 12.094], [2.463, 13.253, 1.512], [0.751, 6.44, 6.506]], "Ge": [[8.282, 0.387, 2.564], [3.838, 12.316, 10.451], [7.534, 7.31, 2.858], [7.409, 1.598, 9.028], [5.654, 9.299, 10.369], [4.415, 1.412, 11.218], [12.963, 9.002, 6.525], [2.429, 11.082, 4.327], [3.473, 12.473, 6.751], [1.394, 9.723, 1.058]], "Se": [[5.34, 8.726, 8.086], [6.431, 7.607, 11.83], [14.411, 8.004, 4.92], [2.821, 9.24, 2.914], [11.155, 7.503, 6.828], [10.664, 2.344, 13.232], [10.069, 8.268, 10.33], [12.548, 3.587, 12.529], [13.964, 9.641, 12.454], [4.639, 11.821, 4.793], [9.015, 4.732, 11.384], [13.093, 0.758, 5.708], [6.389, 10.324, 14.416], [1.022, 12.687, 3.359], [4.713, 0.678, 3.541], [4.966, 13.749, 12.012], [2.123, 1.924, 11.523], [13.65, 9.741, 1.778], [6.886, 12.964, 2.308], [5.313, 6.769, 2.067], [0.778, 0.291, 0.778], [5.045, 1.835, 8.942], [7.193, 9.559, 3.465], [9.096, 7.277, 1.015], [8.056, 1.186, 11.266], [8.16, 14.005, 8.153], [2.238, 7.948, 14.223], [7.391, 10.862, 10.764], [10.659, 13.434, 10.863], [13.646, 0.09, 11.874], [8.188, 1.411, 4.769], [2.742, 0.209, 6.524], [12.024, 12.108, 14.108], [13.288, 6.709, 0.01], [14.101, 1.88, 9.148], [13.116, 13.083, 8.263], [3.835, 1.979, 0.665], [8.535, 13.295, 13.684], [1.704, 10.876, 6.599], [1.959, 11.644, 14.313], [10.214, 10.752, 8.174], [10.562, 14.33, 2.311], [7.493, 2.107, 1.149], [3.645, 10.142, 11.351], [10.11, 5.184, 1.446], [5.646, 3.098, 12.368], [2.316, 4.023, 8.31], [5.109, 12.172, 8.434], [1.693, 13.115, 9.907]], "Te": [[8.781, 3.3, 7.703], [12.149, 3.275, 4.571], [0.322, 3.862, 0.96], [5.465, 5.762, 5.412], [9.118, 5.925, 9.133], [11.718, 6.001, 12.627], [6.958, 14.04, 5.924], [1.195, 5.389, 10.228], [8.389, 10.32, 6.439], [9.759, 10.109, 4.0], [12.458, 11.182, 5.133], [13.238, 4.822, 7.154], [1.71, 5.807, 2.351], [6.025, 5.235, 0.142], [13.778, 9.31, 8.941], [2.064, 4.793, 4.888], [8.259, 5.737, 4.82], [11.371, 5.922, 3.546], [3.535, 6.26, 11.363], [11.886, 2.004, 2.037], [5.303, 6.127, 8.095]]}}, "structure_relaxed_by_dft": {"cubic_cell_side_angstrom": 14.549, "positions_angstrom": {"As": [[10.046, 2.6, 10.904], [5.554, 2.688, 2.117], [8.2, 11.576, 0.819], [11.039, 12.559, 6.942], [10.184, 11.884, 12.796], [3.842, 4.381, 13.378], [0.289, 7.371, 12.948], [12.351, 0.849, 8.028], [1.917, 2.09, 1.971], [12.361, 9.725, 14.389], [7.714, 9.5, 12.777], [4.618, 1.39, 5.707], [0.445, 2.874, 7.156], [11.963, 7.326, 9.265], [12.995, 12.59, 10.823], [1.499, 14.272, 12.118], [2.445, 13.242, 1.441], [0.718, 6.455, 6.527]], "Ge": [[8.338, 0.33, 2.546], [3.874, 12.415, 10.519], [7.597, 7.208, 2.851], [7.37, 1.699, 9.017], [5.547, 9.294, 10.422], [4.442, 1.48, 11.245], [12.962, 9.065, 6.497], [2.46, 11.144, 4.335], [3.502, 12.483, 6.812], [1.387, 9.737, 1.05]], "Se": [[4.921, 8.585, 8.254], [6.321, 7.648, 11.96], [14.324, 7.952, 4.878], [2.884, 9.353, 2.867], [11.147, 7.584, 6.952], [10.716, 2.264, 13.206], [10.177, 8.29, 10.512], [12.604, 3.535, 12.587], [13.925, 9.582, 12.556], [4.692, 11.788, 4.882], [9.085, 4.782, 11.445], [13.164, 0.705, 5.837], [6.231, 10.576, 14.35], [1.072, 12.77, 3.36], [4.661, 0.618, 3.477], [5.0, 13.858, 12.074], [2.165, 2.028, 11.632], [13.706, 9.714, 1.865], [7.041, 12.843, 2.523], [5.348, 6.64, 2.145], [0.796, 0.324, 0.768], [4.991, 1.861, 8.943], [7.305, 9.512, 3.251], [9.141, 7.033, 1.032], [8.093, 1.21, 11.22], [8.13, 14.167, 8.068], [2.262, 7.995, 14.218], [7.391, 10.781, 10.723], [10.707, 13.292, 10.893], [13.668, 0.114, 11.896], [8.157, 1.547, 4.649], [2.714, 0.172, 6.535], [12.164, 12.135, 14.165], [13.335, 6.685, 0.159], [14.211, 1.893, 9.177], [13.214, 13.094, 8.384], [3.893, 1.929, 0.533], [8.601, 13.39, 13.751], [1.695, 10.927, 6.603], [1.72, 11.685, 14.288], [10.111, 10.774, 8.199], [10.63, 14.285, 2.388], [7.454, 1.794, 0.888], [3.659, 10.291, 11.522], [9.962, 4.855, 1.514], [5.703, 3.215, 12.301], [2.212, 4.16, 8.251], [5.132, 12.18, 8.505], [1.763, 13.26, 9.907]], "Te": [[8.75, 3.409, 7.738], [12.252, 3.22, 4.436], [0.423, 3.927, 0.843], [5.612, 5.695, 5.574], [9.121, 6.079, 9.247], [11.762, 5.946, 12.795], [6.853, 14.278, 5.871], [1.14, 5.386, 10.3], [8.555, 10.96, 6.203], [9.828, 9.972, 3.937], [12.46, 11.259, 5.118], [13.191, 4.845, 7.038], [1.781, 5.851, 2.319], [6.037, 5.075, 0.23], [13.806, 9.364, 8.904], [2.14, 4.932, 4.891], [8.366, 5.775, 4.891], [11.635, 5.774, 3.254], [3.462, 6.312, 11.439], [11.87, 1.898, 1.912], [5.331, 6.026, 8.26]]}}, "run_times": ["melt and quench on a learned NEP in LAMMPS, and an anneal on PET-MAD-S 1.6, 6 runs (98 to 102 atoms): 708 to 998 s each on 4 vCPUs (AMD EPYC, Intel Xeon).", "r²SCAN+rVV10 relaxation in VASP, 6 runs (98 to 102 atoms): 731 to 2,361 s each on 16 vCPUs (AMD EPYC, Intel Xeon).", "r²SCAN response to a field in VASP, 4 runs (98 to 102 atoms): 1,142 to 2,662 s each on 16 vCPUs (AMD EPYC, Intel Xeon).", "r²SCAN+rVV10 force constants in VASP, 4 runs (98 to 102 atoms): 395 to 820 s each on 16 vCPUs (AMD EPYC, Intel Xeon).", "r²SCAN+rVV10 elastic constants in VASP, 6 runs (98 to 102 atoms): 688 to 2,914 s each on 16 vCPUs (AMD EPYC, Intel Xeon).", "HSE06 levels in VASP, 4 runs (98 to 102 atoms): 161 to 233 s each on 16 vCPUs (AMD EPYC, Intel Xeon).", "r²SCAN optical spectrum in VASP, 4 runs (98 to 102 atoms): 484 to 1,137 s each on 16 vCPUs (AMD EPYC, Intel Xeon)."]}